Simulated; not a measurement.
{"formula": "V3FeIr6", "space_group": "P2_1/m", "property": "magnetic ground state among collinear orders", "method": {"name": "r²SCAN", "program": "dft", "known_error": "On metals of V to Ni other than oxides and halides in our tests, it told rightly whether a magnet has a net moment or is an antiferromagnet in 82 of 96, made strong magnets' net moments 14% too large on average, and gave moments to 13 of 22 that have no magnetic order. Its competing phases and elements may have used any of our builds. Put on one zero, their energies agreed within 0.13 meV per atom in nine of ten, but about one magnetic run in fifty ended in another state."}, "notes": ["The moments are spins alone, and a site's is that within a sphere whose radius is about 0.4 of its atom's shortest bond.", "A label such as V1 counts that element's sites, in the structure's order.", "The values with spin–orbit coupling rest on a further run, with no atom moved and the spins started along c. All the others leave it out.", "Moments that are too large can reverse the polarisation's sign, as they do in iron.", "r²SCAN puts the magnetic metals Cr, Fe and Co too low in energy beside many of their compounds, so one that has been made can seem unstable, most of all where that element is among its competing phases.", "In our tests r²SCAN made most magnetic metals' net moments too large, a few by over half. A weak moment can be several times too large, and even a large one may not be real."], "caution": "Some of these results are doubtful; see the notes after them.", "values": {"magnetic_order": "ferrimagnetic", "kind_of_order_is_decided_in_this_method": false, "net_moment_μB_per_formula_unit": 1.01, "magnetisation_T": 0.086, "site_moments_μB": {"V1": -1.02, "V2": -0.27, "V3": -0.86, "Fe": 2.96, "Ir1": 0.12, "Ir2": 0.15, "Ir3": 0.11, "Ir4": 0.08, "Ir6": 0.11}, "spin_polarisation_at_fermi_level_percent": -14, "with_spin_orbit": {"sizes_of_spin_moments_μB": {"V": {"from": 0.28, "to": 1.0}, "Fe": 2.95, "Ir": {"from": 0.02, "to": 0.14}}, "net_spin_moment_μB_per_formula_unit": 0.98}, "without_it_on_the_same_k_points": {"sizes_of_spin_moments_μB": {"V": {"from": 0.28, "to": 1.02}, "Fe": 2.96, "Ir": {"from": 0.02, "to": 0.15}}, "net_spin_moment_μB_per_formula_unit": 0.96}, "list_of_orders": [{"order": "parallel spins on Fe with V1, V2 and V3 opposed", "energy_meV_per_magnetic_atom": 0}, {"order": "spins opposed in none of the Fe–Fe pairs at 2.67 Å, all of the Fe–V1 pairs at 2.68 Å, half of the V1–V1 pairs at 4.61 Å and all of the Fe–V1 pairs at 5.44 Å", "energy_meV_per_magnetic_atom": 3.0}, {"order": "spins opposed in none of the Fe–Fe pairs at 2.67 Å, all of the Fe–V1 pairs at 2.68 Å, all of the V1–V1 pairs at 4.61 Å and all of the Fe–V1 pairs at 5.44 Å", "energy_meV_per_magnetic_atom": 5.1}, {"order": "spins opposed in all of the Fe–Fe pairs at 2.67 Å, all of the Fe–V1 pairs at 2.68 Å, none of the V1–V1 pairs at 4.61 Å and all of the Fe–V1 pairs at 5.44 Å", "energy_meV_per_magnetic_atom": 5.1}]}, "structure": {"cell": {"a": 7.177, "b": 4.318, "c": 9.393, "beta": 110.22}, "sites": [["V", "2e", 0.0923, 0.25, 0.2309], ["V", "2e", 0.2978, 0.25, 0.0285], ["V", "2e", 0.686, 0.25, 0.6302], ["Fe", "2e", 0.9004, 0.25, 0.4297], ["Ir", "2e", 0.0858, 0.25, 0.7238], ["Ir", "2e", 0.2865, 0.25, 0.5255], ["Ir", "2e", 0.499, 0.25, 0.33], ["Ir", "2e", 0.4971, 0.25, 0.8324], ["Ir", "2e", 0.7017, 0.25, 0.1333], ["Ir", "2e", 0.8917, 0.25, 0.9295]], "relaxed_in": "r²SCAN", "starting_structure": "a calculated one from the Alexandria database"}, "ground_state": {"method": "r²SCAN", "program": "dft", "energy_above_hull_meV_per_atom": 51}, "notes_on_the_results": {"notes": ["By their coarse meshes of k-points, the list's energies can be several meV off.", "The polarisation is averaged over about 0.1 eV, and is negative since it favours the minority spin.", "The magnetic order is undecided, since the lowest states are too close to rank with confidence. One of them has opposed spins and no net moment, and the values are for another. Spins are opposed in all of the Fe–V1 pairs at 2.68 Å and in none of the V1–V3 pairs at 2.73 Å.", "This is the lowest state found from 13 collinear starts. The list's distances and energies, per magnetic atom, are from rougher runs with fewer k-points, on the structure relaxed from parallel spins. With the two compared states relaxed and with the full k-points, the best other state whose large spins aren't parallel (spins opposed in all of the Fe–Fe pairs at 2.67 Å, all of Fe–V1 at 2.68 Å, none of V1–V1 at 4.61 Å and all of Fe–V1 at 5.44 Å) lies 1.4 meV per magnetic atom higher. The list leaves out further states, from +7.1 up. The atoms that count as magnetic here are 2/3 of the V and all of the Fe."]}}